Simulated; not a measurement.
{"formula": "C11H17ClO3Pd", "space_group": "P-1", "property": "electric field gradients and quadrupole couplings", "method": {"name": "r²SCAN+rVV10", "program": "dft", "known_error": "In our tests on 74 crystals, 83 quadrupole couplings of various elements lay typically 10% from the measured ones, and within 25% four times in five, though small ones can be far off."}, "notes": ["The gradients are for atoms at rest. Vzz is the tensor's principal value of largest size. A coupling is the size of eQVzz/h, for the isotope's tabulated quadrupole moment Q (Stone, IAEA, INDC(NDS)-0833, 2021). A site's number counts its element's sites in the structure's order.", "Our tests had no ²H. Where water or a CH₃, NH₃ or NH₄ group turns, a measured coupling is an average, and can be far smaller.", "The remaining notes are on the crystal's structure and ground state.", "In a crystal of molecules, the gap in r²SCAN+rVV10 was typically 35 to 45% narrower than by G₀W₀ in our tests."], "caution": "Some of these results are doubtful; see the notes after them.", "structure": {"cell": {"a": 6.59, "b": 9.54, "c": 10.482, "alpha": 102.56, "beta": 90.27, "gamma": 104.55}, "sites": [["Pd", "2i", 0.1026, 0.0376, 0.358], ["H", "2i", 0.0262, 0.0325, 0.8962], ["H", "2i", 0.0839, 0.4205, 0.7164], ["H", "2i", 0.2138, 0.4976, 0.5126], ["H", "2i", 0.2795, 0.263, 0.2584], ["H", "2i", 0.2618, 0.5263, 0.048], ["H", "2i", 0.2598, 0.5811, 0.8137], ["H", "2i", 0.2808, 0.5466, 0.2188], ["H", "2i", 0.2895, 0.25, 0.9537], ["H", "2i", 0.3018, 0.2323, 0.7132], ["H", "2i", 0.3871, 0.6615, 0.607], ["H", "2i", 0.3807, 0.0879, 0.9418], ["H", "2i", 0.4337, 0.0416, 0.2186], ["H", "2i", 0.375, 0.0648, 0.6964], ["H", "2i", 0.4252, 0.4844, 0.6102], ["H", "2i", 0.4712, 0.7909, 0.3701], ["H", "2i", 0.504, 0.5345, 0.1276], ["H", "2i", 0.4843, 0.7449, 0.95], ["C", "2i", 0.056, 0.7558, 0.7763], ["C", "2i", 0.1165, 0.0361, 0.1599], ["C", "2i", 0.1286, 0.1831, 0.2287], ["C", "2i", 0.1705, 0.5347, 0.7197], ["C", "2i", 0.2429, 0.8073, 0.149], ["C", "2i", 0.2751, 0.9717, 0.1922], ["C", "2i", 0.3071, 0.5459, 0.6054], ["C", "2i", 0.3656, 0.5783, 0.1361], ["C", "2i", 0.4343, 0.7467, 0.1562], ["C", "2i", 0.4297, 0.2086, 0.9548], ["C", "2i", 0.4368, 0.185, 0.7127], ["O", "2i", 0.0083, 0.6124, 0.7155], ["O", "2i", 0.0698, 0.728, 0.1063], ["O", "2i", 0.2274, 0.8268, 0.8278], ["Cl", "2i", 0.0948, 0.8497, 0.478]], "relaxed_in": "r²SCAN+rVV10", "starting_structure": "a measured one from the Crystallography Open Database"}, "values": {"sites": {"Pd": {"Vzz_1e21_V_per_m2": null}, "H1": {"Vzz_1e21_V_per_m2": 2.79, "asymmetry": 0.0, "isotope": "2H", "quadrupole_coupling_size_MHz": 0.193, "highest_NQR_line_MHz": 0.145}, "H2": {"Vzz_1e21_V_per_m2": 2.69, "asymmetry": 0.1, "isotope": "2H", "quadrupole_coupling_size_MHz": 0.186, "highest_NQR_line_MHz": 0.144}, "H3": {"Vzz_1e21_V_per_m2": 2.76, "asymmetry": 0.03, "isotope": "2H", "quadrupole_coupling_size_MHz": 0.191, "highest_NQR_line_MHz": 0.144}, "H4": {"Vzz_1e21_V_per_m2": 2.82, "asymmetry": 0.07, "isotope": "2H", "quadrupole_coupling_size_MHz": 0.195, "highest_NQR_line_MHz": 0.15}, "H5": {"Vzz_1e21_V_per_m2": 2.78, "asymmetry": 0.03, "isotope": "2H", "quadrupole_coupling_size_MHz": 0.192, "highest_NQR_line_MHz": 0.146}, "H6": {"Vzz_1e21_V_per_m2": 2.73, "asymmetry": 0.09, "isotope": "2H", "quadrupole_coupling_size_MHz": 0.189, "highest_NQR_line_MHz": 0.146}, "H7": {"Vzz_1e21_V_per_m2": 2.79, "asymmetry": 0.03, "isotope": "2H", "quadrupole_coupling_size_MHz": 0.193, "highest_NQR_line_MHz": 0.146}, "H8": {"Vzz_1e21_V_per_m2": 2.69, "asymmetry": 0.03, "isotope": "2H", "quadrupole_coupling_size_MHz": 0.186, "highest_NQR_line_MHz": 0.141}, "H9": {"Vzz_1e21_V_per_m2": 2.76, "asymmetry": 0.03, "isotope": "2H", "quadrupole_coupling_size_MHz": 0.191, "highest_NQR_line_MHz": 0.145}, "H10": {"Vzz_1e21_V_per_m2": 2.79, "asymmetry": 0.02, "isotope": "2H", "quadrupole_coupling_size_MHz": 0.193, "highest_NQR_line_MHz": 0.146}, "H11": {"Vzz_1e21_V_per_m2": 2.71, "asymmetry": 0.04, "isotope": "2H", "quadrupole_coupling_size_MHz": 0.187, "highest_NQR_line_MHz": 0.142}, "H12": {"Vzz_1e21_V_per_m2": 2.73, "asymmetry": 0.08, "isotope": "2H", "quadrupole_coupling_size_MHz": 0.189, "highest_NQR_line_MHz": 0.146}, "H13": {"Vzz_1e21_V_per_m2": 2.79, "asymmetry": 0.03, "isotope": "2H", "quadrupole_coupling_size_MHz": 0.193, "highest_NQR_line_MHz": 0.146}, "H14": {"Vzz_1e21_V_per_m2": 2.8, "asymmetry": 0.03, "isotope": "2H", "quadrupole_coupling_size_MHz": 0.194, "highest_NQR_line_MHz": 0.146}, "H15": {"Vzz_1e21_V_per_m2": 2.77, "asymmetry": 0.03, "isotope": "2H", "quadrupole_coupling_size_MHz": 0.192, "highest_NQR_line_MHz": 0.145}, "H16": {"Vzz_1e21_V_per_m2": 2.84, "asymmetry": 0.03, "isotope": "2H", "quadrupole_coupling_size_MHz": 0.197, "highest_NQR_line_MHz": 0.149}, "H17": {"Vzz_1e21_V_per_m2": 2.81, "asymmetry": 0.04, "isotope": "2H", "quadrupole_coupling_size_MHz": 0.194, "highest_NQR_line_MHz": 0.148}, "C1": {"Vzz_1e21_V_per_m2": 3.26, "asymmetry": 0.98}, "C2": {"Vzz_1e21_V_per_m2": 4.46, "asymmetry": 0.16}, "C3": {"Vzz_1e21_V_per_m2": 2.25, "asymmetry": 0.38}, "C4": {"Vzz_1e21_V_per_m2": 5.15, "asymmetry": 0.2}, "C5": {"Vzz_1e21_V_per_m2": 5.14, "asymmetry": 0.25}, "C6": {"Vzz_1e21_V_per_m2": 2.89, "asymmetry": 0.3}, "C7": {"Vzz_1e21_V_per_m2": 0.65, "asymmetry": 0.36}, "C8": {"Vzz_1e21_V_per_m2": 0.73, "asymmetry": 0.22}, "C9": {"Vzz_1e21_V_per_m2": -0.48, "asymmetry": 0.3}, "C10": {"Vzz_1e21_V_per_m2": 1.05, "asymmetry": 0.08}, "C11": {"Vzz_1e21_V_per_m2": 0.81, "asymmetry": 0.09}, "O1": {"Vzz_1e21_V_per_m2": 15.0, "asymmetry": 0.35, "isotope": "17O", "quadrupole_coupling_size_MHz": 9.29, "highest_NQR_line_MHz": 2.72}, "O2": {"Vzz_1e21_V_per_m2": -18.0, "asymmetry": 0.31, "isotope": "17O", "quadrupole_coupling_size_MHz": 11.1, "highest_NQR_line_MHz": 3.28}, "O3": {"Vzz_1e21_V_per_m2": -14.3, "asymmetry": 0.1, "isotope": "17O", "quadrupole_coupling_size_MHz": 8.82, "highest_NQR_line_MHz": 2.64}, "Cl": {"Vzz_1e21_V_per_m2": -12.1, "asymmetry": 0.23, "Vzz_axis": "at 88° to its shortest bond (to Pd)", "isotope": "35Cl", "quadrupole_coupling_size_MHz": 23.9, "highest_NQR_line_MHz": 12.1}}}, "ground_state": {"method": "r²SCAN+rVV10", "program": "dft", "energy_above_hull_meV_per_atom": 153, "magnetic_order": "none"}, "notes_on_the_results": {"notes": ["In 10²¹ V/m², Vzz comes out as −7.3 (asymmetry 0.71) at Pd. That isn't given as a value, since it's what is left of large parts that cancel, on which our codes have disagreed.", "By Löwdin's projections, Cl's p orbital along the axis of Vzz holds 1.96 electrons, and the two across it 1.76 each on average. These counts move charge from anions to cations, so they compare only between sites with like neighbours, and to about 0.03 electron. In our tests such counts followed large changes of a gradient, but not always those of about 10%.", "Where the asymmetry is near 1, Vzz's sign and axis say little."]}, "run_times": {"this_property": ["r²SCAN+rVV10 single point with electric field gradients (66 atoms, 72 k-points): 14 s on 16 vCPUs (AMD EPYC).", "r²SCAN+rVV10 single point (66 atoms, 72 k-points): 23 s on 16 vCPUs (AMD EPYC).", "Together these used 9.9 vCPU-minutes."]}}